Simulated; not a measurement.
{"material": "amorphous Al₅₉Ba₁₉Sr₁₅Ca₇ oxynitride with 29% N", "family": "silicate glasses and oxynitrides", "design": {"base": "Al", "second": "Ba", "second_percent": 19, "third": "Sr", "third_percent": 15, "fourth": "Ca", "fourth_percent": 7, "nitrogen": 29}, "nominal_atomic_percent": {"Al": 27.69, "Ba": 8.92, "Ca": 3.28, "N": 15.39, "O": 37.68, "Sr": 7.04}, "method": "One cell of this glass, which learned potentials quenched from the melt and DFT then relaxed. One cell's values scatter about the glass's. Springs kept the hot anions from pairing. So fast a quench leaves more disorder than a real glass has, and the composition may really crystallise or unmix. VASP then calculated the cells in r²SCAN+rVV10 at one k-point, without spin. A cell counts as relaxed if no force is over 0.15 eV/Å. A learned potential proposes how the ions follow a strain or a field, and directions in which it slides are pinned. That can leave one cell's modulus a fifth too high. The moduli are Voigt's averages, an upper bound. Neighbours are counted within 1.32 times the cation's usual distance to its three nearest anions, and their means are over the cations. The mean bond length averages each kind of bond's median. The formation energy is from the elements' crystals and molecules, whose runs had their own cutoff and k-meshes, with no correction. The electrons' responses are plain r²SCAN's. The spectrum is of independent electrons on a finer mesh, with the empty bands raised by HSE06's shift. Tauc's line is fitted where α is 30,000 to 200,000 per cm, and no gap is given where it ends well below the cells' lowest transitions. The index is at 633 nm, from ε∞ in a finite field, with that spectrum's dispersion.", "check_against_measurements": {"summary": "Against measurements on dense films and bulk glasses of oxides and oxynitrides, this method's mean error, and its root-mean-square error in a change, were: density 1% low and 5% (45 cases); Young's modulus 18% low and 21% (29 cases); index 1% high and 3% (34 cases); dielectric constant κ 3% low and 37% (76 cases); Tauc gap 13% low and 23% (31 cases, and 1 with no value). Over amorphous materials of all sorts, they were 1% high and 2% for 50 bond lengths, and 1% high and 13% for 53 coordination numbers. No formation energy or thermal conductivity was compared.", "properties": {"density": {"bar": "met", "least_change_taken_as_resolved": "12%"}, "Young's modulus": {"bar": "missed, with an error in a change of 21% (23% among films), against a bar of 11% and 64% for predicting no change", "least_change_taken_as_resolved": "26%"}, "refractive index": {"bar": "missed, with an error in a change of 4.1% among films, against a bar of 3.5% and 19% for predicting no change", "least_change_taken_as_resolved": "7%"}, "dielectric constant κ": {"bar": "missed, with an error in a change of 37% (45% among films), against a bar of 15% and 90% for predicting no change", "least_change_taken_as_resolved": "45%"}, "Tauc gap": {"bar": "missed, with an error in a change of 23%, against a bar of 9% and 39% for predicting no change", "least_change_taken_as_resolved": "26%"}, "mean bond length": {"bar": "missed, with an error in a change of 2.7% among films, against a bar of 2% and 22% for predicting no change", "least_change_taken_as_resolved": "4%"}, "mean coordination number": {"bar": "missed, with an error in a change of 13% (15% among films), against a bar of 10% and 69% for predicting no change", "least_change_taken_as_resolved": "17%"}}}, "atoms_in_the_cell": {"Al": 28, "Ba": 9, "Ca": 4, "N": 16, "O": 38, "Sr": 7}, "density_g_per_cm3": 3.918, "youngs_modulus_gpa": 87.53, "mean_coordination": 4.854, "mean_bond_length_angstrom": 2.251, "formation_energy_ev_per_atom": -2.588, "static_dielectric_constant": 12.682, "refractive_index": 1.873, "tauc_gap_ev": 3.72, "bulk_modulus_gpa": 78.168, "shear_modulus_gpa": 33.322, "electronic_dielectric_constant": 3.39, "hse06_gap_between_levels_at_gamma_ev": 3.358, "failures": [], "structure_from_the_learned_potential": {"cubic_cell_side_angstrom": 11.519, "positions_angstrom": {"Al": [[9.257, 6.701, 8.283], [0.976, 2.68, 2.407], [9.078, 10.313, 0.054], [5.061, 8.678, 7.835], [2.739, 1.803, 9.449], [7.959, 2.372, 4.46], [3.29, 10.774, 6.269], [1.636, 4.657, 7.884], [10.594, 6.372, 1.952], [11.388, 2.776, 8.358], [0.775, 0.076, 7.811], [1.442, 9.387, 4.09], [7.147, 8.392, 10.185], [5.18, 3.808, 3.249], [6.015, 9.293, 1.495], [7.583, 3.708, 7.454], [3.165, 2.871, 1.125], [4.664, 4.358, 5.609], [2.269, 9.959, 9.014], [7.99, 1.704, 10.366], [4.615, 3.584, 8.153], [8.484, 9.159, 2.127], [3.515, 6.205, 7.841], [6.241, 5.77, 9.122], [11.297, 8.828, 1.34], [9.613, 3.308, 1.587], [5.106, 2.977, 11.026], [8.974, 1.484, 7.318]], "Ba": [[3.833, 6.953, 11.014], [2.795, 10.905, 0.573], [4.515, 8.144, 4.108], [7.063, 1.025, 1.756], [10.655, 0.28, 3.75], [7.109, 6.649, 5.977], [2.147, 5.527, 3.483], [4.24, 0.776, 3.688], [7.037, 6.049, 1.606]], "Ca": [[2.102, 2.516, 5.871], [1.204, 8.156, 6.805], [10.526, 7.76, 4.61], [0.264, 7.984, 10.104]], "N": [[4.896, 3.562, 1.436], [10.787, 9.752, 11.317], [9.775, 5.033, 1.077], [1.847, 6.363, 8.506], [3.444, 2.157, 11.045], [3.348, 4.549, 6.987], [1.823, 0.231, 9.383], [5.284, 4.292, 9.7], [7.84, 5.394, 8.169], [9.853, 8.053, 2.378], [5.329, 5.422, 4.228], [5.107, 6.855, 8.143], [10.772, 1.123, 7.773], [8.542, 2.871, 6.138], [3.36, 9.47, 7.588], [7.548, 9.176, 0.354]], "O": [[9.79, 7.123, 6.636], [0.029, 9.67, 5.098], [8.02, 0.013, 7.296], [8.762, 0.116, 10.415], [6.278, 1.648, 10.696], [6.999, 9.057, 3.074], [2.336, 1.581, 2.131], [2.913, 10.247, 4.562], [5.916, 8.753, 6.276], [6.642, 6.706, 10.591], [4.834, 0.065, 6.065], [5.862, 3.751, 6.853], [10.665, 3.121, 9.885], [6.334, 2.594, 3.814], [10.452, 6.219, 9.466], [8.258, 0.67, 4.187], [11.052, 2.202, 1.56], [1.781, 3.986, 1.45], [1.886, 0.372, 6.468], [8.462, 8.152, 9.012], [11.203, 5.905, 3.561], [0.987, 9.652, 2.396], [3.8, 3.271, 4.45], [9.072, 10.818, 1.803], [8.986, 3.149, 3.225], [5.106, 10.748, 1.735], [0.396, 7.124, 0.865], [5.916, 9.353, 9.281], [0.296, 3.918, 7.002], [8.057, 2.418, 8.716], [4.016, 1.968, 8.232], [0.743, 2.927, 4.105], [0.555, 9.778, 8.204], [2.409, 8.951, 10.424], [1.87, 7.743, 4.627], [8.598, 2.559, 0.275], [1.613, 3.158, 8.927], [5.001, 7.872, 1.489]], "Sr": [[8.853, 4.608, 10.346], [10.42, 4.216, 5.045], [11.171, 0.903, 10.927], [0.451, 4.827, 11.018], [6.959, 10.657, 5.358], [5.774, 0.265, 8.478], [9.593, 10.116, 8.363]]}}, "structure_relaxed_by_dft": {"cubic_cell_side_angstrom": 11.509, "positions_angstrom": {"Al": [[9.272, 6.746, 8.313], [1.03, 2.667, 2.403], [9.057, 10.293, 0.044], [5.062, 8.648, 7.813], [2.766, 1.793, 9.416], [7.935, 2.341, 4.449], [3.293, 10.723, 6.283], [1.651, 4.643, 7.869], [10.544, 6.356, 1.972], [11.384, 2.786, 8.328], [0.803, 0.074, 7.81], [1.374, 9.432, 4.172], [7.119, 8.4, 10.185], [5.183, 3.844, 3.218], [5.96, 9.287, 1.485], [7.599, 3.717, 7.427], [3.208, 2.901, 1.118], [4.673, 4.381, 5.58], [2.285, 9.922, 9.015], [7.995, 1.681, 10.337], [4.638, 3.589, 8.114], [8.43, 9.152, 2.132], [3.5, 6.223, 7.794], [6.268, 5.781, 9.066], [11.246, 8.824, 1.396], [9.633, 3.269, 1.57], [5.124, 3.003, 10.979], [8.981, 1.477, 7.314]], "Ba": [[3.823, 6.896, 10.961], [2.734, 10.858, 0.618], [4.465, 8.141, 4.107], [7.024, 1.042, 1.731], [10.581, 0.314, 3.698], [7.187, 6.652, 5.864], [2.089, 5.532, 3.547], [4.273, 0.78, 3.735], [6.993, 6.1, 1.604]], "Ca": [[2.121, 2.516, 5.88], [1.039, 8.059, 6.898], [10.577, 7.785, 4.619], [0.256, 7.997, 10.169]], "N": [[4.937, 3.603, 1.399], [10.782, 9.751, 11.362], [9.756, 5.009, 1.079], [1.856, 6.334, 8.536], [3.442, 2.231, 11.004], [3.353, 4.557, 6.95], [1.864, 0.209, 9.381], [5.35, 4.285, 9.645], [7.884, 5.423, 8.106], [9.787, 8.028, 2.405], [5.336, 5.457, 4.207], [5.099, 6.836, 8.119], [10.784, 1.122, 7.769], [8.542, 2.844, 6.118], [3.353, 9.405, 7.584], [7.511, 9.16, 0.366]], "O": [[9.91, 7.333, 6.743], [11.45, 9.777, 5.136], [8.031, 0.008, 7.289], [8.748, 0.085, 10.369], [6.283, 1.651, 10.666], [6.938, 9.005, 3.068], [2.404, 1.591, 2.121], [2.893, 10.222, 4.579], [5.913, 8.681, 6.247], [6.631, 6.704, 10.558], [4.861, 11.492, 6.079], [5.883, 3.784, 6.812], [10.689, 3.15, 9.863], [6.337, 2.639, 3.787], [10.448, 6.244, 9.506], [8.158, 0.634, 4.163], [11.101, 2.199, 1.531], [1.824, 4.011, 1.488], [1.929, 0.372, 6.481], [8.454, 8.172, 9.049], [11.126, 5.88, 3.587], [0.926, 9.649, 2.465], [3.807, 3.296, 4.42], [9.014, 10.805, 1.792], [9.029, 3.031, 3.212], [5.07, 10.752, 1.751], [0.369, 7.127, 0.928], [5.897, 9.342, 9.259], [0.283, 3.95, 6.986], [8.083, 2.43, 8.7], [4.042, 1.971, 8.191], [0.774, 2.896, 4.105], [0.567, 9.775, 8.226], [2.405, 8.922, 10.434], [1.687, 7.753, 4.71], [8.638, 2.508, 0.254], [1.629, 3.106, 8.843], [4.933, 7.871, 1.474]], "Sr": [[8.843, 4.603, 10.337], [10.426, 4.133, 5.01], [11.157, 0.903, 10.887], [0.463, 4.831, 11.03], [6.984, 10.583, 5.377], [5.786, 0.252, 8.469], [9.608, 10.054, 8.249]]}}, "run_times": ["melt and quench on the learned potential PET-MAD-S 1.6 (with VASP's single points, to correct its pressure), 6 runs (96 to 102 atoms): 7,490 to 10,881 s each on 4 vCPUs (AMD EPYC).", "r²SCAN+rVV10 relaxation in VASP, 6 runs (96 to 102 atoms): 271 to 1,479 s each on 16 vCPUs (AMD EPYC, Intel Xeon).", "r²SCAN response to a field in VASP, 4 runs (98 to 102 atoms): 1,295 to 2,356 s each on 16 vCPUs (AMD EPYC, Intel Xeon).", "r²SCAN+rVV10 force constants in VASP, 4 runs (98 to 102 atoms): 631 to 1,207 s each on 16 vCPUs (AMD EPYC, Intel Xeon).", "r²SCAN+rVV10 elastic constants in VASP, 6 runs (96 to 102 atoms): 733 to 1,125 s each on 16 vCPUs (AMD EPYC, Intel Xeon).", "HSE06 levels in VASP, 4 runs (98 to 102 atoms): 225 to 269 s each on 16 vCPUs (AMD EPYC, Intel Xeon).", "r²SCAN optical spectrum in VASP, 4 runs (98 to 102 atoms): 482 to 1,055 s each on 16 vCPUs (AMD EPYC, Intel Xeon)."]}